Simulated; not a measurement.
{"formula": "Zr6Ir7Al16", "space_group": "Fm-3m", "property": "phonon spectrum", "method": {"name": "harmonic phonons by finite displacements in r²SCAN", "program": "The DFT code for the forces and phonopy 4.13 for the interpolation, with our own scripts for the force constants and sums", "known_error": "In our tests on crystals that r²SCAN makes magnetic metals, the highest optical frequency at Γ, without any longitudinal shift, was typically 4% from the measured one and at worst 19% (12 crystals), but it gave a stable ferromagnet (hcp Co) a large imaginary mode in two programs."}, "notes": ["The force constants are from frozen waves at 4 distinct wavevectors, on a superlattice that is at least 17 Å across.", "The k-mesh stands for a supercell 43 Å across, and not the 48 or more that we aim at in a metal, to keep within our limits on one calculation's memory and time. The softest waves were calculated again with more k-points.", "Its magnetic state has less symmetry than its space group, as has any distortion that comes with it, which can split modes, and where it makes two kinds of one named point, the softer is listed.", "The electrons are smeared by 0.15 eV, which weakens any anomaly that comes from the Fermi surface.", "The sums over the modes are given whether or not the crystal survives to each temperature, and leave out anharmonicity, thermal expansion, the electrons' part and the spins' part.", "The k-points can move a metal's low modes far: in our tests a denser mesh raised one by half in one metal, and made a large imaginary one real in another.", "The spectrum is that of this magnetic state, and weak moments that the real metal lacks could hide an instability.", "An instability that the Fermi surface causes between the calculated wavevectors could be missed, as could a weak one to a uniform strain.", "The Debye temperature is that of a Debye spectrum with the same mean frequency, and can lie far from the usual one, which rests on the sound waves.", "The dispersion's lines are in the reciprocal axes of the conventional cell, and run from Γ up to the wave that doubles the primitive cell. A point with * is interpolated, which is least sure for the lowest branches, and can make a real mode imaginary. The moments make some equivalent directions unlike. Each line is only one of those, and its indices don't say which.", "The values leave out spin–orbit coupling."], "caution": "The crystal's structure or ground state is in some doubt; see the notes after the results.", "values": {"has_imaginary_modes": false, "highest_frequency_cm-1": 414, "optical_frequencies_at_gamma_cm-1": [63, 78, 79, 79, 83, 93, 93, 93, 97, 97, 97, 114, 116, 116, 116, 116, 136, 136, 136, 140, 140, 141, 141, 141, 141, 152, 157, 157, 157, 157, 172, 172, 172, 172, 172, 172, 215, 217, 218, 225, 226, 226, 246, 246, 246, 248, 248, 251, 260, 264, 264, 264, 271, 272, 272, 273, 273, 286, 286, 288, 300, 300, 300, 305, 305, 305, 316, 368, 368, 368, 377, 377, 378, 378, 378, 380, 392, 393, 396, 396, 396, 402, 402, 402], "frequencies_at_zone_boundary_cm-1": {"X": [14, 80, 80, 84, 84, 90, 91, 91, 93, 98, 101, 102, 103, 105, 109, 109, 115, 116, 122, 122, 122, 124, 128, 129, 133, 134, 134, 135, 135, 136, 141, 152, 159, 166, 174, 174, 175, 175, 180, 205, 215, 229, 233, 233, 236, 245, 246, 247, 248, 249, 252, 256, 258, 259, 260, 262, 269, 270, 273, 276, 279, 290, 290, 299, 300, 300, 305, 305, 324, 336, 343, 363, 365, 366, 366, 371, 371, 381, 382, 389, 394, 398, 398, 403, 406, 406, 413], "L": [49, 61, 66, 66, 73, 78, 87, 91, 99, 100, 103, 103, 107, 108, 109, 111, 116, 119, 119, 128, 128, 128, 130, 130, 134, 136, 137, 140, 143, 143, 145, 146, 157, 166, 169, 169, 175, 180, 180, 222, 224, 224, 225, 226, 229, 241, 242, 242, 251, 251, 252, 260, 260, 261, 262, 263, 264, 278, 281, 285, 285, 286, 288, 288, 298, 298, 305, 305, 315, 340, 352, 365, 365, 367, 367, 371, 373, 386, 386, 389, 389, 397, 402, 402, 405, 405, 410]}, "dispersion_cm-1": {"(ζ, 0, 0)": {"ζ = 0": [0, 0, 0, 63, 78, 79, 79, 83, 93, 93, 93, 97, 97, 97, 114, 116, 116, 116, 116, 136, 136, 136, 140, 140, 141, 141, 141, 141, 152, 157, 157, 157, 157, 172, 172, 172, 172, 172, 172, 215, 217, 218, 225, 226, 226, 246, 246, 246, 249, 249, 251, 260, 264, 265, 265, 271, 272, 272, 273, 273, 286, 286, 288, 300, 300, 300, 305, 305, 305, 316, 368, 368, 368, 377, 377, 378, 378, 378, 380, 392, 393, 396, 397, 397, 402, 402, 402], "ζ = 1/2*": [42, 47, 47, 70, 82, 83, 83, 91, 93, 93, 99, 100, 100, 105, 109, 111, 113, 118, 120, 130, 130, 130, 135, 136, 137, 138, 138, 139, 145, 145, 147, 154, 159, 169, 171, 171, 176, 176, 176, 210, 216, 228, 230, 230, 233, 237, 246, 246, 249, 250, 251, 260, 261, 261, 262, 264, 271, 272, 275, 281, 284, 289, 290, 290, 300, 300, 305, 305, 311, 329, 363, 365, 367, 367, 370, 374, 374, 380, 384, 387, 397, 398, 398, 399, 404, 404, 407], "ζ = 1": [14, 80, 80, 84, 84, 90, 91, 91, 93, 98, 101, 102, 103, 105, 109, 109, 115, 116, 122, 122, 122, 124, 128, 129, 133, 134, 134, 135, 135, 136, 141, 152, 159, 166, 174, 174, 175, 175, 180, 205, 215, 229, 233, 233, 236, 245, 246, 247, 248, 249, 252, 256, 258, 259, 260, 262, 269, 270, 273, 276, 279, 290, 290, 299, 300, 300, 305, 305, 324, 336, 343, 363, 365, 366, 366, 371, 371, 381, 382, 389, 394, 398, 398, 403, 406, 406, 413]}, "(ζ, ζ, 0)": {"ζ = 0": [0, 0, 0, 63, 78, 79, 79, 83, 93, 93, 93, 97, 97, 97, 114, 116, 116, 116, 116, 136, 136, 136, 140, 140, 141, 141, 141, 141, 152, 157, 157, 157, 157, 172, 172, 172, 172, 172, 172, 215, 217, 218, 225, 226, 226, 246, 246, 246, 249, 249, 251, 260, 264, 265, 265, 271, 272, 272, 273, 273, 286, 286, 288, 300, 300, 300, 305, 305, 305, 316, 368, 368, 368, 377, 377, 378, 378, 378, 380, 392, 393, 396, 397, 397, 402, 402, 402], "ζ = 1/2*": [48, 49, 64, 70, 85, 86, 88, 88, 95, 95, 101, 102, 107, 109, 111, 112, 113, 118, 121, 125, 126, 127, 129, 133, 133, 135, 135, 142, 142, 145, 146, 148, 155, 169, 169, 172, 173, 179, 180, 212, 224, 224, 225, 229, 237, 240, 242, 246, 249, 250, 252, 259, 261, 263, 263, 264, 266, 271, 277, 281, 285, 287, 287, 293, 298, 301, 304, 304, 316, 336, 354, 365, 366, 367, 368, 371, 371, 382, 388, 388, 394, 394, 400, 402, 404, 406, 411], "ζ = 1": [36, 77, 80, 80, 84, 84, 91, 91, 94, 99, 101, 101, 103, 105, 110, 110, 116, 116, 121, 122, 122, 124, 128, 128, 134, 134, 134, 136, 136, 136, 138, 153, 159, 166, 174, 174, 175, 175, 180, 200, 215, 229, 233, 233, 237, 246, 246, 248, 248, 249, 253, 255, 260, 260, 261, 262, 270, 271, 273, 275, 275, 290, 290, 299, 300, 300, 305, 305, 324, 337, 343, 363, 365, 366, 366, 371, 371, 381, 383, 389, 395, 398, 398, 403, 406, 406, 413]}, "(ζ, ζ, ζ)": {"ζ = 0": [0, 0, 0, 63, 78, 79, 79, 83, 93, 93, 93, 97, 97, 97, 114, 116, 116, 116, 116, 136, 136, 136, 140, 140, 141, 141, 141, 141, 152, 157, 157, 157, 157, 172, 172, 172, 172, 172, 172, 215, 217, 218, 225, 226, 226, 246, 246, 246, 249, 249, 251, 260, 264, 265, 265, 271, 272, 272, 273, 273, 286, 286, 288, 300, 300, 300, 305, 305, 305, 316, 368, 368, 368, 377, 377, 378, 378, 378, 380, 392, 393, 396, 397, 397, 402, 402, 402], "ζ = 1/4*": [35, 36, 56, 68, 71, 82, 85, 87, 94, 95, 95, 97, 102, 103, 112, 114, 115, 116, 117, 132, 132, 132, 136, 137, 138, 138, 139, 142, 148, 149, 149, 151, 159, 168, 170, 170, 175, 178, 178, 218, 219, 219, 227, 228, 228, 243, 243, 243, 250, 250, 251, 261, 262, 263, 263, 264, 266, 277, 280, 281, 282, 288, 289, 290, 299, 299, 305, 305, 309, 328, 366, 366, 367, 369, 372, 372, 376, 381, 381, 392, 392, 399, 399, 399, 404, 404, 405], "ζ = 1/2": [49, 61, 66, 66, 73, 78, 87, 91, 99, 100, 103, 103, 107, 108, 109, 111, 116, 119, 119, 128, 128, 128, 130, 130, 134, 136, 137, 140, 143, 143, 145, 146, 157, 166, 169, 169, 175, 180, 180, 222, 224, 224, 225, 226, 229, 241, 242, 242, 251, 251, 252, 260, 260, 261, 262, 263, 264, 278, 281, 285, 285, 286, 288, 288, 298, 298, 305, 305, 315, 340, 352, 365, 365, 367, 367, 371, 373, 386, 386, 389, 389, 397, 402, 402, 405, 405, 410]}}, "density_of_states": {"bin_width_cm-1": 25, "percent_of_modes": [0, 1, 3, 8, 11, 13, 6, 2, 3, 9, 10, 8, 4, 2, 7, 7, 5]}, "mean_frequency_cm-1": 224, "mean_frequency_by_element_cm-1": {"Zr": 150, "Ir": 120, "Al": 298}, "debye_temperature_of_the_mean_frequency_K": 430, "widest_gap_cm-1": 20, "branch_groups": [{"branches": 33, "range_cm-1": [0, 159], "kinetic_energy_percent": {"Ir": 59, "Zr": 34}}, {"branches": 6, "range_cm-1": [166, 180], "kinetic_energy_percent": {"Zr": 84, "Ir": 10}}, {"branches": 48, "range_cm-1": [200, 414], "kinetic_energy_percent": {"Al": 94}}], "zero_point_energy_meV_per_atom": 41.7, "vibrational_free_energy_meV_per_atom": {"50 K": 41, "100 K": 39, "200 K": 24, "298 K": 0, "600 K": -115, "1000 K": -326}, "vibrational_entropy_J_per_K_mol_atoms": {"50 K": 2.2, "100 K": 8.1, "200 K": 19.3, "298 K": 27.8, "600 K": 44.2, "1000 K": 56.7}, "isochoric_heat_capacity_J_per_K_mol_atoms": {"50 K": 5.0, "100 K": 12.3, "200 K": 19.7, "298 K": 22.3, "600 K": 24.2, "1000 K": 24.7}, "isochoric_specific_heat_at_298_K_J_per_g_K": 0.278, "mean_on_site_force_constant_N_per_m": {"Zr": 140, "Ir": 193, "Al": 150}, "rms_displacement_along_one_axis_at_298_K_Å": {"Zr": 0.082, "Ir": 0.064, "Al": 0.072}, "rms_displacement_along_one_axis_at_0_K_Å": {"Zr": 0.038, "Ir": 0.029, "Al": 0.048}}, "structure": {"cell": {"a": 12.288}, "sites": [["Zr", "24e", 0.3107, 0, 0], ["Ir", "4a", 0, 0, 0], ["Ir", "24d", 0, 0.25, 0.25], ["Al", "32f", 0.1198, 0.1198, 0.1198], ["Al", "32f", 0.3364, 0.3364, 0.3364]], "relaxed_in": "r²SCAN", "starting_structure": "a calculated one from the Materials Project"}, "ground_state": {"method": "r²SCAN", "program": "dft", "energy_above_hull_meV_per_atom": 0, "magnetic_order": "antiferromagnetic", "kind_of_order_is_decided_in_this_method": false}, "notes_on_the_results": {"notes": ["The zone's boundary is listed only where a wave doubles the cell. The softest mode there has 66% of its kinetic energy on Zr and 27% on Ir, and moves the atoms mostly across the wavevector. Zr moves furthest.", "The forces are those of its calculated antiferromagnetic order at 0 K.", "The remaining notes are on the crystal's structure and ground state.", "The magnetic order is undecided, since the lowest states are too close to rank with confidence. DFT often gives a metal weak moments that the real one lacks, so this one's may not be real."]}, "run_times": {"this_property": ["r²SCAN single point, 30 runs (58 atoms, spin-polarised): from 66 s to 7.0 min (both of those: 64 k-points) on 16 vCPUs, summing to 2.1 h.", "r²SCAN single point, 53 runs (116 atoms, spin-polarised): from 4.1 min (32 k-points) to 11 min (54 k-points) on 32 vCPUs (AMD EPYC), summing to 5.9 h.", "phonopy, phonon spectrum and thermal properties from given force constants (29 atoms): 3 s on 4 vCPUs (AMD EPYC).", "phonopy, phonon density of states from given force constants (29 atoms): 2 s on 4 vCPUs (AMD EPYC).", "phonopy, phonon dispersion from given force constants (29 atoms): 2 s on 4 vCPUs (AMD EPYC).", "Together these used 222 vCPU-hours."]}}